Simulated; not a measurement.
{"formula": "Sc4IrAg3", "space_group": "R-3m", "property": "relaxed structure and formation energy", "method": {"name": "r²SCAN", "program": "dft", "known_error": "On alloys and other crystals with few anions or none in our tests, it missed measured formation enthalpies by 0.05 eV per atom and volumes by 1.5% on average. Its competing phases and elements may have used any of our builds. Put on one zero, their energies agreed within 0.13 meV per atom in nine of ten, but about one magnetic run in fifty ended in another state."}, "notes": ["A learned potential took the relaxation's first steps, and DFT finished it. No distortion of lower symmetry was looked for, except any that an order of spins or orbitals brings, so the crystal may be unstable against one.", "The values with spin–orbit coupling rest on a further run, with no atom moved. All the others leave it out.", "The hull is built from a list of measured and predicted phases of these elements, in the same method. Most of those were relaxed by a learned potential and then loosely by DFT, which in a few left the potential's cell as it was.", "In our tests the cohesive energies of 22 transition metals missed by 0.4 eV per atom on average, and a compound carries its elements' errors in proportion.", "The states at the Fermi level are averaged over about 0.1 eV.", "A label such as Sc1 counts that element's sites, in the structure's order.", "The formation energy is relative to hcp Sc (ferromagnetic in r²SCAN, unlike the real metal; the moments lower that metal by about 40 meV per Sc atom), fcc Ir and fcc Ag.", "Our list of phases has no other structure of this formula, so none was compared."], "values": {"formation_energy_eV_per_atom": -0.499, "energy_above_hull_meV_per_atom": 6, "cohesive_energy_eV_per_atom": 4.48, "band_gap_eV": 0.0, "states_at_fermi_level_per_eV_per_atom": 0.71, "unenhanced_sommerfeld_coefficient_mJ_per_K2_per_mol_of_atoms": 1.68, "density_g_per_cm3": 7.61, "volume_Å3_per_atom": 18.98, "magnetic_order": "none", "formation_energy_with_spin_orbit_eV_per_atom": -0.5, "band_gap_with_spin_orbit_eV": 0.0, "states_at_fermi_level_with_spin_orbit_per_eV_per_atom": 0.65, "dimensions_of_bonding": 3, "is_polar": false, "nearest_neighbours_Å": {"Sc–Ir": 2.76, "Sc–Ag": 2.84}, "neighbours": {"Sc1": "1 Ir at 2.76 Å, 7 Ag (3 at 2.84, 3 at 2.97 and 1 at 2.98 Å) and 6 Sc (3 at 3.34 and 3 at 3.55 Å)", "Sc2": "3 Ir at 2.87 Å, 5 Ag (1 at 2.87, 3 at 2.99 and 1 at 3.04 Å) and 6 Sc (3 at 3.22 and 3 at 3.34 Å)", "Ir": "8 Sc (2 at 2.76 and 6 at 2.87 Å) [cube]", "Ag1": "8 Sc (6 at 2.97 and 2 at 3.04 Å) and 6 Ag at 3.31 Å", "Ag2": "8 Sc at 2.84 to 2.99 Å and 3 Ag at 3.31 Å"}, "shortest_distances_of_other_pairs_Å": {"Ir–Ag": 3.41}, "lowest_mixture_of_other_formulas": [{"formula": "ScAg2", "space_group": "I4/mmm", "share_of_atoms": 0.547, "formation_energy_eV_per_atom": -0.292, "structure_is_from": "the Materials Project"}, {"formula": "Sc11Ir4", "space_group": "Fm-3m", "share_of_atoms": 0.391, "formation_energy_eV_per_atom": -0.746, "structure_is_from": "the Materials Project"}, {"formula": "Sc3Ir2Ag", "space_group": "P4/mmm", "share_of_atoms": 0.062, "formation_energy_eV_per_atom": -0.861, "structure_is_by_analogy": true}], "energy_above_that_mixture_meV_per_atom": 6}, "structure": {"cell": {"a": 4.751, "c": 23.294}, "sites": [["Sc", "6c", 0, 0, 0.1183], ["Sc", "6c", 0, 0, 0.3695], ["Ir", "3a", 0, 0, 0], ["Ag", "3b", 0, 0, 0.5], ["Ag", "6c", 0, 0, 0.2462]], "relaxed_in": "r²SCAN", "before_relaxation": {"source": "a guess, made by putting other elements into another crystal's structure, and relaxing or resizing it with learned potentials", "space_group": "R-3m", "cell": {"a": 4.762, "c": 23.224}, "sites": [["Sc", "6c", 0, 0, 0.1177], ["Sc", "6c", 0, 0, 0.3691], ["Ir", "3a", 0, 0, 0], ["Ag", "3b", 0, 0, 0.5], ["Ag", "6c", 0, 0, 0.2454]]}}, "notes_on_the_results": {"notes": ["The relaxed crystal is itself among the listed phases, one built by analogy with a form of Sc₄Ag₃In.", "No lower state came from starting with parallel or opposed spins."]}, "run_times": {"relaxation_and_ground_state": ["The learned potential PET-MAD, first guess at the structure, which DFT may not use (8 atoms): 16 s on 4 vCPUs (AMD EPYC).", "r²SCAN single point, 14 runs (8 atoms): from 7 s (256 k-points, light settings) to 21 s (256 k-points, spin-polarised, light settings) on 4 vCPUs (AMD EPYC), summing to 3.4 min.", "r²SCAN single point, 3 runs (16 atoms, 128 k-points, spin-polarised, light settings): 10 to 11 s each on 16 vCPUs (AMD EPYC), summing to 32 s.", "r²SCAN relaxation (8 atoms, 256 k-points, 4 steps): 19 s on 4 vCPUs (AMD EPYC).", "r²SCAN single point with band energies (8 atoms, 256 k-points, bands at 154 k-points): 20 s on 4 vCPUs (AMD EPYC).", "r²SCAN single point with density of states (8 atoms, 108 k-points, 864-point k-mesh for the density of states): 11 s on 4 vCPUs (AMD EPYC).", "r²SCAN+SOC single point with density of states (8 atoms, 108 k-points, 864-point k-mesh for the density of states): 14 s on 16 vCPUs (AMD EPYC).", "Together these used 30 vCPU-minutes."]}}